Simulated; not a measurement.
{"formula": "Rb2KGaF6", "space_group": "Fm-3m", "property": "band gap under pressure", "method": {"name": "r²SCAN, from cells of slightly less and more volume with the shape and atoms relaxed, at 0 K", "program": "dft", "known_error": "In our tests of r²SCAN on nine mostly stiff crystals without moments, the gap's dE/d ln V was on average 1.0 eV from the measured one and its dE/dP 7 meV per GPa, though a soft crystal's error per GPa can be many times that."}, "notes": ["The remaining notes are on the crystal's structure and ground state.", "The gap of a halide in r²SCAN is typically 25 to 35% too narrow, by our tests."], "values": {"gap_slope_with_pressure_meV_per_GPa": 135, "gap_slope_with_log_volume_eV": -5.88, "least_direct_gap_slope_with_log_volume_eV": -5.88, "hydrostatic_bulk_modulus_GPa": 43.5}, "structure": {"cell": {"a": 8.79}, "sites": [["Rb", "8c", 0.25, 0.25, 0.25], ["K", "4a", 0, 0, 0], ["Ga", "4b", 0.5, 0.5, 0.5], ["F", "24e", 0.2843, 0, 0]], "relaxed_in": "r²SCAN", "starting_structure": "a calculated one from the Materials Project"}, "ground_state": {"method": "r²SCAN", "program": "dft", "energy_above_hull_meV_per_atom": 0, "band_gap_eV": 7.11, "magnetic_order": "none"}, "notes_on_the_results": {"notes": ["With 2% less and more volume (steps of 0.02 in ln V), and the shape and atoms relaxed, the pressure changes by +0.92 and −0.82 GPa, which is a bulk modulus of 43.5 GPa.", "The r²SCAN gap changes by +120 meV when squeezed and by −116 meV when stretched, so dE/d ln V is −5.88 eV and dE/dP is 135.3 meV per GPa.", "The gap stays direct, so the least direct gap has nearly the same slope."]}, "run_times": {"this_property": ["r²SCAN relaxation in a fixed cell, 3 runs (10 atoms, 6×6×6 k-mesh): from 10 s (2 steps) to 14 s (3 steps) on 4 vCPUs (AMD EPYC), summing to 37 s.", "r²SCAN single point with band energies, 3 runs (10 atoms, 4×4×4 k-mesh, bands at 22 k-points): 7 to 8 s each on 4 vCPUs (AMD EPYC), summing to 23 s.", "Together these used 4.0 vCPU-minutes."]}}